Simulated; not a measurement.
{"formula": "CaGe2O5", "space_group": "P-1", "property": "point defect", "of": {"defect": "interstitial Ge"}, "method": {"name": "r²SCAN supercell at one k-point, searched from several starting structures in PBEsol, relaxed in VASP, given its energies by single points in our DFT code, corrected for its size, and set against HSE06's band edges", "program": "VASP 6.6.1 for the supercells' structures, with our DFT code for their energies, our DFT code for the band edges and the permittivity, and pydefect 0.10.1 for the correction", "known_error": "This sort of defect wasn't checked systematically, but donors' levels deeper than 0.1 eV were 0.4 eV from measured ones on average, and anion vacancies' 0.6 eV; formation energies were 0.5 eV off for Schottky and Frenkel pairs, nearly all in halides, and a like calculation of neutral oxygen vacancies was 0.8 eV off. All those tests but the oxygen vacancies' had VASP's energies for the supercells, and not our DFT code's. The cells weren't relaxed again in our DFT code, which would usually change the energies only slightly. A capture's relaxation and emission peak are more sensitive to that."}, "notes": ["Charges from +4 to 0 were calculated, in a supercell of 80 atoms whose images lie 9.9 Å apart. There, at one mean-value k-point, away from Γ, VASP relaxed 19 defect structures with PBEsol, and then, with r²SCAN, the best at each charge that the defect held. A relaxation stops, often at its first step in the second functional, once it is predicted to gain under 4 meV more in the first or 8 meV in the second, and that gain is counted. One that runs out of steps may have up to 50 meV left. The size correction (after Kumagai and Oba) uses a static permittivity of 10.7 to 12.1 by axis.", "The remaining notes are on the crystal's structure and ground state.", "The gap in r²SCAN is typically 20 to 30% too narrow, by our tests."], "caution": "Some of these results are doubtful; see the notes after them.", "values": {"host_band_gap_eV": 4.62, "stable_charges": [4, 2, 0], "further_charges_may_be_stable": true, "transition_levels": [{"charges": "+4/+2", "above_valence_band_eV": 2.44, "below_conduction_band_eV": 2.18}, {"charges": "+2/0", "above_valence_band_eV": 3.62, "below_conduction_band_eV": 1.0}], "formation_energy_with_fermi_level_at_valence_band_top_eV": {"+4": -6.24, "+3": -3.44, "+2": -1.36, "+1": 2.34, "0": 5.88}, "formation_energy_with_fermi_level_in_mid_gap_eV": 3.0, "growth_for_these_energies": {"favours_the_defect": "most", "chemical_potentials_from_elements_at_0_K_eV": {"Ge": 0.0}, "in_equilibrium_with": ["elemental Ge"]}, "opposite_growth": {"chemical_potentials_from_elements_at_0_K_eV": {"Ge": -3.39}, "in_equilibrium_with": ["O₂ gas at 1000 K and 1 bar", "solid CaGeO₃ from the Materials Project"], "adds_to_formation_energy_eV": 3.39}, "capture_of_a_carrier": {"charge_before": 3, "captures": "electron", "zero_phonon_line_eV": 2.55, "relaxation_energy_eV": 1.6, "mean_phonon_energy_meV": 42, "huang_rhys_factor": null, "classical_barrier_to_nonradiative_capture_eV": 0.14, "emission_peak_if_radiative_eV": 0.95, "emission_width_at_300_K_eV": 0.75}}, "structure": {"cell": {"a": 5.424, "b": 5.536, "c": 6.882, "alpha": 105.19, "beta": 101.96, "gamma": 106.73}, "sites": [["Ca", "2i", 0.3387, 0.6807, 0.2308], ["Ge", "1a", 0, 0, 0], ["Ge", "1b", 0, 0, 0.5], ["Ge", "2i", 0.3113, 0.6807, 0.7421], ["O", "2i", 0.068, 0.9299, 0.2459], ["O", "2i", 0.0787, 0.6851, 0.8849], ["O", "2i", 0.2597, 0.3571, 0.5812], ["O", "2i", 0.3, 0.8867, 0.589], ["O", "2i", 0.3777, 0.2346, 0.0656]], "relaxed_in": "r²SCAN", "starting_structure": "a measured one from the Crystallography Open Database"}, "ground_state": {"method": "r²SCAN", "program": "our DFT code", "energy_above_hull_meV_per_atom": 0, "magnetic_order": "none"}, "notes_on_the_results": {"notes": ["Aligned by the mean electrostatic potential, HSE06's valence-band top lies 0.84 eV below r²SCAN's, and its conduction-band bottom 0.33 eV above r²SCAN's, whose gap is 3.46 eV with the supercell's settings. Unless it is said below, a deep level stays put while those edges move, so its depth changes by that edge's shift.", "The formation energies and levels are from single points in our DFT code with r²SCAN, at the same k-point, on the structures that VASP relaxed: the perfect cell's and the defect's at charges of +4, +3, +2, +1 and 0. The elements' energies are our DFT code's too, as the chemical potentials are. The structures, the spins, the orbitals that decide which states count and the relaxation that follows a capture are VASP's. So are r²SCAN's own gap and band edges above.", "The level (+4/+2) takes more than one electron at once (negative U), and there the charge +3 lies 0.36 eV higher. The level (+2/0) takes more than one electron at once, but there the charge +1 lies 0.08 eV higher, so near that a negative U isn't shown.", "At a charge of +2, it has 3 O at 1.84 to 2.11 Å. At a charge of +4, it has 5 O at 1.78 to 1.93 Å, and one Ge atom has moved 1.2 Å away from it. At a charge of 0, it has 2 O at 1.89 to 1.94 Å, and one O atom has moved 0.8 Å away from it.", "At a charge of +3 the defect can capture an electron from the conduction-band bottom, which frees 2.55 eV. The atoms then move, by 13.7 amu^½ Å in mass-weighted distance, and give 1.60 eV to phonons, so the emission peaks at 0.95 eV. Of that relaxation, 0.22 eV is the correction for the cell's size, mostly for the ions' polarisation beyond it. The motion and its forces are only those within the cell. By the forces that set off that motion, the phonons' mean energy is 42 meV, and so the Huang–Rhys factor is 38. That makes the band 0.61 eV wide at half its height in the cold, and 0.75 eV at 300 K. The two states' parabolas cross 0.14 eV up, which is the classical barrier to capture without light. Any error in HSE06's gap passes into these energies. This capture is at the level (+3/+2), 2.08 eV above the valence-band top and 2.55 eV below the conduction-band bottom. That isn't among the levels above, since the state at a charge of +3 misses being stable by 0.36 eV where it comes nearest. In that state, with one unpaired electron and 72% of the atoms' spin on one Ge and two O, it has 4 O at 1.86 to 2.05 Å, and one Ge atom has moved 1.2 Å away from it. Stiff modes rule the phonons' mean energy, and far softer ones the atoms' motion, so that Huang–Rhys factor can't be trusted. In our tests in GaN, this method's emission peaks were 0.15 to 0.9 eV too low.", "No run was made at a negative charge, since the search stops where PBEsol shows no level of the defect's own for more electrons, so such a state isn't ruled out.", "O₂ is taken as no richer than at 1000 K and 1 bar, and all else is at 0 K. With the Fermi level less than 1.56 eV above the valence-band top its energy is below zero, so it would form until it had pushed the Fermi level back.", "The size correction reaches 3.1 eV, so the energy at a charge of +4 and +3 is less sure. Each charge's spin was chosen in PBEsol, at a k-point that splits degenerate levels, so a higher one may be the true one. Only its likeliest places were calculated, so a lower one may have been missed. Only the nearest neighbours are listed, so longer bonds may be left out. HSE06 often makes so wide a gap too narrow, by a few tenths of an eV or, in the widest, by over 2 eV, so levels may lie further from one edge or both than is given, and one just inside the true gap may be missed. The edges' error also passes into the formation energies of charged states, and of those with a shallow or localised carrier.", "Another form of this crystal is 2 meV per atom lower, so this one may be unstable to a distortion that this supercell can't hold."]}, "run_times": {"this_property": ["Our DFT code, r²SCAN single point, 7 runs: from 7 s (16 atoms, 60 k-points) to 1.9 min (81 atoms, 1 k-point, spin-polarised, charged cell) on 4 vCPUs, summing to 6.1 min.", "Our DFT code, HSE06 single point with band energies (16 atoms, 36 k-points, bands at 1 k-point): 27 s on 16 vCPUs (AMD EPYC).", "Our DFT code, r²SCAN single point with band energies (16 atoms, 120 k-points, bands at 4 k-points): 8 s on 16 vCPUs (AMD EPYC).", "Our DFT code, r²SCAN DFPT Γ-point phonons, permittivity and Born charges with their ground state (16 atoms, 60 k-points, 60-point k-mesh for the density and further k-points of its own for the field's response): 38 s on 16 vCPUs (AMD EPYC).", "pydefect, finite-size charge corrections, 20 runs: 2 to 3 s each on 4 vCPUs (AMD EPYC), summing to 49 s.", "Its runs, timed or not, include those on the perfect crystal, and any on an element, but not those behind its hull of competing phases."]}}